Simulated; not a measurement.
{"formula": "NaCl", "space_group": "Fm-3m", "property": "the elastic constants, and the bulk, shear and Young's moduli", "method": {"name": "small strains, starting from the crystal as relaxed in optB86b-vdW", "program": "VASP 6.6.1", "run_in": "optB86b-vdW", "as_run": ["VASP strained the relaxed crystal, in optB86b-vdW."], "in_general": "The cell is strained slightly along each independent direction, its atoms are relaxed, and the elastic constants are read from the stresses, in the ground state's own method and magnetic order. The moduli are Hill's means for a dense polycrystal at 0 K. They say how a perfect crystal gives at first, and nothing of when it yields or breaks. Our DFT code, VASP or ABINIT gives the forces and stresses, and our own scripts fit the constants to them. Outside our DFT code they also relax the atoms, and they correct VASP's stress for its cutoff."}, "notes": ["VASP strained the relaxed crystal, in optB86b-vdW."], "values": {"bulk_modulus_in_GPa": 27, "shear_modulus_in_GPa": 17, "Young's_modulus_in_GPa": 41}, "structure": {"cell": {"a": 5.615}, "sites": [["Na", "4a", 0, 0, 0], ["Cl", "4b", 0.5, 0.5, 0.5]], "relaxed_in": "optB86b-vdW", "starting_structure": "a measured one from the Crystallography Open Database"}, "notes_on_the_results": {"notes": ["Elastic constants in GPa (atoms relaxed under strains of about 1%): C₁₁ = 59.1, C₁₂ = 10.5, C₄₄ = 12.7.", "A polycrystal, by Hill's mean: bulk modulus 26.7 GPa, shear modulus 16.5 GPa, Young's modulus 41.1 GPa, Poisson's ratio 0.24."]}, "run_times": {"this_calculation": ["The learned potential PET-OMat, finite-difference Hessian to precondition DFT's relaxation, 2 runs (2 atoms): 1 s each on 4 vCPUs (AMD EPYC).", "VASP, optB86b-vdW relaxation in a fixed cell for the elastic constants, 2 runs (2 atoms, 432 k-points, 1 step): 19 to 20 s each on 16 vCPUs (AMD EPYC).", "Together these used 11 vCPU-minutes."]}}